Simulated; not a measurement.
{"material": "RhSb on Ge(110)", "family": "metallic compounds on silicon and germanium", "design": {"semiconductor": "Ge", "face": "(110)", "contact": "RhSb"}, "name": "RhSb on Ge(110)", "semiconductor": "Ge", "semiconductor_face": "(110)", "contact": "RhSb", "contact_structure": "relaxed from COD 9009911", "contact_space_group": "Pnma", "spin": "none, so any magnetic order is left out", "terminating_element": null, "segregated_element": null, "method": "Periodic cells of alternating semiconductor and contact, each with two interfaces and its own orientation of the contact, which takes the strain. The learned potential PET-MAD chose each cell's endings and arrangement. Our DFT code then relaxed all but the semiconductor's middle in r²SCAN (PAW, 480 eV). A barrier joins r²SCAN's Fermi level to the bulk's HSE06 band edges through the electrostatic potential in that middle, with spin–orbit coupling in the valence edge. It and the interface energy are means of the cell's two interfaces. The interface energy is against the bulk semiconductor and the strained contact, whose strain energy is the learned potential's, at the chemical potentials given, which are in the middle of any range that is left free, and against the pure element for any added atoms. That with no reservoir has each cell at the potentials that favour it least, of those that the two crystals allow. A relaxation has settled once its forces are under 0.12 eV/Å and the next step promises under 0.03 eV, or once they are under 0.35 eV/Å and two steps have gained under 0.03 eV.", "check_against_measurements": {"summary": "This method failed its comparison with measurements on such contacts. Against published barriers of 12 compound contacts on Si and Ge, half of them sputtered nitrides and most with one reading, it was 0.30 eV off (root mean square). The difference between two contacts was 0.36 eV off, which is worse than the 0.26 eV of predicting none, and had the right sign in only 7 of 18 pairs that differ by 0.2 eV or more. Three of the nitrides, including the worst miss, had an amorphous layer at the interface, which the calculation lacks, but it fails without them too. SiGe and interface energies are unchecked. So these values are this method's, and aren't known to be a real contact's.", "properties": {}}, "known_limit": "In the comparison with measurements, six of the seven contacts on Ge whose electron barriers were calculated under 0.35 eV measure 0.49 to 0.60 eV. So a low calculated electron barrier on Ge, or a high one for holes, is probably not a real contact's.", "notes": ["every interface is clean and at 0 K; the search lets the outer 3 to 4 Å of each crystal mix, which for a reactive metal can take up most or all of the contact, as that may be only 11 Å thick", "the search is short and can miss the lowest arrangement, and the barriers have no image lowering or band bending", "the k-mesh is shifted to leave out the zone's centre, so states at a band's very edge aren't sampled; a negative barrier means that the Fermi level lies in the band, and its size is rough", "VASP supplied the band edges' small steps from the k-mesh to the true extrema, and the spin–orbit shift"], "caution": "Some of these results are doubtful; see the notes after them.", "electron_barrier_eV": 0.68, "hole_barrier_eV": -0.03, "hse06_band_gap_eV": 0.65, "interface_energy_J_per_m2": 0.47, "interface_energy_with_no_reservoir_J_per_m2": 0.9, "values_are": "means over the cells", "cells_without_a_result": 0, "barrier_standard_error_eV": 0.1, "barrier_standard_error_is": "from the 0.14 eV by which such a contact's cells usually scatter", "chemical_potentials_against_the_elements_eV": {"Ge": 0.0, "Rh": -0.52, "Sb": -0.52}, "cells": [{"contact_face": "(001)", "contact_strains_percent": [3.4, -5.4], "area_angstrom2": 45.6, "formula": "Ge50Rh24Sb20", "electron_barrier_eV": 0.62, "hole_barrier_eV": 0.03, "interface_energy_J_per_m2": 0.39, "rough_electron_barriers_at_the_semiconductors_upper_and_lower_faces_from_the_field_in_its_middle_eV": [0.76, 0.48], "k_mesh": [4, 4, 1], "largest_force_eV_per_angstrom": 0.037, "relaxation_settled": true, "thickest_mixed_layer_angstrom": 0.0, "contact_atoms": 44, "contact_atoms_over_3.6_angstrom_from_the_semiconductors": 30, "structure_from_the_learned_potential": {"lattice_angstrom": [[4.013, 5.676, 0.0], [-4.013, 5.676, 0.0], [-2.273, 1.559, 43.176]], "species": ["Sb", "Sb", "Sb", "Sb", "Rh", "Rh", "Rh", "Rh", "Ge", "Ge", "Ge", "Ge", "Ge", "Ge", "Ge", "Ge", "Ge", "Ge", "Ge", "Ge", "Ge", "Ge", "Ge", "Ge", "Ge", "Ge", "Ge", "Ge", "Ge", "Ge", "Ge", "Ge", "Ge", "Ge", "Ge", "Ge", "Ge", "Ge", "Ge", "Ge", "Ge", "Ge", "Ge", "Ge", "Ge", "Ge", "Ge", "Ge", "Ge", "Ge", "Ge", "Ge", "Ge", "Ge", "Ge", "Ge", "Ge", "Ge", "Rh", "Rh", "Rh", "Rh", "Sb", "Sb", "Sb", "Sb", "Rh", "Rh", "Rh", "Rh", "Sb", "Sb", "Sb", "Sb", "Rh", "Rh", "Rh", "Rh", "Sb", "Sb", "Sb", "Sb", "Rh", "Rh", "Rh", "Rh", "Sb", "Sb", "Sb", "Sb", "Rh", "Rh", "Rh", "Rh"], "cartesian_positions_angstrom": [[0.281, 8.612, -14.698], [0.281, 2.936, -14.698], [-1.712, 5.893, -13.554], [2.301, 5.894, -13.554], [0.225, 10.084, -12.365], [0.225, 4.408, -12.365], [0.358, 7.273, -12.371], [0.358, 1.597, -12.37], [2.271, 3.096, -11.756], [-1.742, 3.096, -11.756], [-0.0, 11.275, -10.222], [-0.0, 5.6, -10.222], [2.006, 7.052, -9.957], [-2.008, 7.052, -9.957], [0.007, 9.967, -8.075], [0.007, 4.291, -8.075], [2.008, 2.863, -8.005], [-2.005, 2.863, -8.005], [-2.007, 7.095, -6.02], [2.007, 7.095, -6.02], [-4.013, 5.676, -6.02], [0.0, 5.676, -6.02], [0.0, 9.932, -4.013], [0.0, 4.257, -4.013], [-2.007, 8.514, -4.013], [-2.007, 2.838, -4.013], [-2.007, 7.095, -2.007], [2.007, 7.095, -2.007], [-4.013, 5.676, -2.007], [0.0, 5.676, -2.007], [0.0, 9.932, 0.0], [0.0, 4.257, 0.0], [-2.007, 8.514, 0.0], [-2.007, 2.838, 0.0], [-2.007, 7.095, 2.007], [2.007, 7.095, 2.007], [-4.013, 5.676, 2.007], [0.0, 5.676, 2.007], [0.0, 9.932, 4.013], [0.0, 4.257, 4.013], [-2.007, 8.514, 4.013], [-2.007, 2.838, 4.013], [-2.007, 7.095, 6.02], [2.007, 7.095, 6.02], [-4.013, 5.676, 6.02], [0.0, 5.676, 6.02], [-0.017, 4.23, 7.982], [0.018, 9.906, 7.983], [-2.007, 8.529, 8.056], [2.006, 8.454, 8.119], [-0.018, 5.718, 9.895], [0.018, 11.393, 9.897], [-2.007, 7.165, 10.119], [2.007, 7.049, 10.241], [0.755, 10.198, 11.869], [-0.747, 4.519, 11.866], [-2.002, 7.462, 12.732], [2.011, 7.345, 12.828], [0.018, 8.741, 13.658], [-0.009, 3.067, 13.656], [0.037, 0.298, 13.746], [-0.038, 5.973, 13.744], [2.01, 4.527, 14.741], [-2.003, 4.497, 14.887], [-0.002, 7.444, 16.022], [0.015, 1.77, 16.022], [2.013, 5.98, 17.034], [-2.002, 5.991, 17.11], [2.014, 3.159, 17.144], [-1.999, 3.147, 17.205], [0.021, 4.612, 18.243], [-0.007, 10.286, 18.243], [2.015, 7.32, 19.41], [-1.998, 7.364, 19.414], [0.013, 8.8, 20.488], [0.004, 3.125, 20.488], [0.007, 5.962, 20.572], [0.006, 0.286, 20.572], [2.015, 4.501, 21.647], [-1.998, 4.506, 21.649], [0.012, 7.448, 22.817], [0.011, 1.772, 22.817], [2.017, 5.985, 23.891], [-1.997, 5.986, 23.891], [2.018, 3.148, 23.977], [-1.995, 3.149, 23.978], [0.012, 4.613, 25.054], [0.011, 10.289, 25.053], [2.021, 7.336, 26.22], [-1.993, 7.336, 26.22], [0.014, 8.798, 27.29], [0.014, 3.122, 27.29], [0.009, 5.96, 27.385], [0.009, 0.284, 27.385]]}, "structure_relaxed_in_r2scan": {"lattice_angstrom": [[4.013, 5.676, 0.0], [-4.013, 5.676, 0.0], [-2.535, 1.622, 43.04]], "species": ["Sb", "Sb", "Sb", "Sb", "Rh", "Rh", "Rh", "Rh", "Ge", "Ge", "Ge", "Ge", "Ge", "Ge", "Ge", "Ge", "Ge", "Ge", "Ge", "Ge", "Ge", "Ge", "Ge", "Ge", "Ge", "Ge", "Ge", "Ge", "Ge", "Ge", "Ge", "Ge", "Ge", "Ge", "Ge", "Ge", "Ge", "Ge", "Ge", "Ge", "Ge", "Ge", "Ge", "Ge", "Ge", "Ge", "Ge", "Ge", "Ge", "Ge", "Ge", "Ge", "Ge", "Ge", "Ge", "Ge", "Ge", "Ge", "Rh", "Rh", "Rh", "Rh", "Sb", "Sb", "Sb", "Sb", "Rh", "Rh", "Rh", "Rh", "Sb", "Sb", "Sb", "Sb", "Rh", "Rh", "Rh", "Rh", "Sb", "Sb", "Sb", "Sb", "Rh", "Rh", "Rh", "Rh", "Sb", "Sb", "Sb", "Sb", "Rh", "Rh", "Rh", "Rh"], "cartesian_positions_angstrom": [[0.508, 8.473, -14.629], [0.508, 2.798, -14.63], [-1.514, 5.926, -13.5], [2.497, 5.926, -13.499], [0.265, 10.018, -12.302], [0.265, 4.342, -12.302], [0.588, 7.203, -12.286], [0.59, 1.527, -12.289], [2.342, 3.111, -11.649], [-1.671, 3.109, -11.649], [0.032, 11.254, -10.186], [0.033, 5.578, -10.185], [2.03, 7.029, -9.9], [-1.983, 7.028, -9.901], [-0.016, 9.945, -8.046], [-0.016, 4.27, -8.046], [1.981, 2.864, -7.975], [-2.032, 2.864, -7.975], [-2.007, 7.095, -6.02], [2.007, 7.095, -6.02], [-4.013, 5.676, -6.02], [0.0, 5.676, -6.02], [0.0, 9.932, -4.013], [0.0, 4.257, -4.013], [-2.007, 8.514, -4.013], [-2.007, 2.838, -4.013], [-2.007, 7.095, -2.007], [2.007, 7.095, -2.007], [-4.013, 5.676, -2.007], [0.0, 5.676, -2.007], [0.0, 9.932, 0.0], [0.0, 4.257, 0.0], [-2.007, 8.514, 0.0], [-2.007, 2.838, 0.0], [-2.007, 7.095, 2.007], [2.007, 7.095, 2.007], [-4.013, 5.676, 2.007], [0.0, 5.676, 2.007], [0.0, 9.932, 4.013], [0.0, 4.257, 4.013], [-2.007, 8.514, 4.013], [-2.007, 2.838, 4.013], [-2.007, 7.095, 6.02], [2.007, 7.095, 6.02], [-4.013, 5.676, 6.02], [0.0, 5.676, 6.02], [-0.018, 4.225, 7.962], [0.024, 9.901, 7.963], [-2.003, 8.537, 8.038], [2.01, 8.454, 8.105], [-0.006, 5.713, 9.864], [0.02, 11.387, 9.866], [-2.0, 7.165, 10.09], [2.014, 7.046, 10.206], [0.742, 10.228, 11.86], [-0.721, 4.555, 11.86], [-1.998, 7.493, 12.656], [2.015, 7.352, 12.747], [0.009, 8.744, 13.625], [0.005, 3.067, 13.625], [0.052, 0.312, 13.746], [-0.026, 5.988, 13.746], [2.018, 4.529, 14.742], [-1.995, 4.507, 14.897], [-0.006, 7.531, 16.015], [0.027, 1.856, 16.016], [2.017, 6.023, 16.953], [-1.995, 6.033, 17.066], [2.019, 3.204, 17.256], [-1.996, 3.195, 17.275], [0.027, 4.708, 18.239], [-0.005, 10.385, 18.239], [2.015, 7.282, 19.386], [-1.998, 7.311, 19.414], [0.018, 8.821, 20.403], [0.01, 3.147, 20.403], [0.016, 5.99, 20.633], [-0.002, 0.313, 20.632], [2.018, 4.46, 21.63], [-1.995, 4.474, 21.626], [0.01, 7.57, 22.79], [0.01, 1.894, 22.789], [2.018, 6.044, 23.768], [-1.995, 6.045, 23.773], [2.017, 3.208, 24.049], [-1.996, 3.207, 24.043], [0.009, 4.731, 25.008], [0.01, 10.406, 25.008], [1.997, 7.271, 26.164], [-2.016, 7.268, 26.166], [-0.026, 8.788, 27.135], [-0.023, 3.112, 27.134], [0.004, 5.953, 27.451], [0.003, 0.278, 27.45]]}}, {"contact_face": "(001)", "contact_strains_percent": [3.4, -5.4], "area_angstrom2": 68.3, "formula": "Ge77Rh38Sb30", "electron_barrier_eV": 0.74, "hole_barrier_eV": -0.09, "interface_energy_J_per_m2": 0.55, "k_mesh": [4, 4, 1], "largest_force_eV_per_angstrom": 0.111, "relaxation_settled": true, "thickest_mixed_layer_angstrom": 1.2, "contact_atoms": 68, "contact_atoms_over_3.6_angstrom_from_the_semiconductors": 48, "structure_from_the_learned_potential": {"lattice_angstrom": [[4.013, 5.676, 0.0], [-8.027, 5.676, 0.0], [3.216, 0.144, 44.516]], "species": ["Sb", "Sb", "Sb", "Sb", "Sb", "Sb", "Rh", "Rh", "Rh", "Rh", "Rh", "Rh", "Ge", "Ge", "Ge", "Ge", "Ge", "Rh", "Ge", "Ge", "Ge", "Ge", "Ge", "Ge", "Ge", "Ge", "Ge", "Ge", "Ge", "Ge", "Ge", "Ge", "Ge", "Ge", "Ge", "Ge", "Ge", "Ge", "Ge", "Ge", "Ge", "Ge", "Ge", "Ge", "Ge", "Ge", "Ge", "Ge", "Ge", "Ge", "Ge", "Ge", "Ge", "Ge", "Ge", "Ge", "Ge", "Ge", "Ge", "Ge", "Ge", "Ge", "Ge", "Ge", "Ge", "Ge", "Ge", "Ge", "Ge", "Ge", "Ge", "Ge", "Ge", "Ge", "Ge", "Ge", "Ge", "Ge", "Ge", "Ge", "Ge", "Ge", "Ge", "Ge", "Ge", "Ge", "Ge", "Rh", "Ge", "Ge", "Ge", "Rh", "Rh", "Rh", "Rh", "Rh", "Rh", "Sb", "Sb", "Sb", "Sb", "Sb", "Sb", "Rh", "Rh", "Rh", "Rh", "Rh", "Rh", "Sb", "Sb", "Sb", "Sb", "Sb", "Sb", "Rh", "Rh", "Rh", "Rh", "Rh", "Rh", "Sb", "Sb", "Sb", "Sb", "Sb", "Sb", "Rh", "Rh", "Rh", "Rh", "Rh", "Rh", "Sb", "Sb", "Sb", "Sb", "Sb", "Sb", "Rh", "Rh", "Rh", "Rh", "Rh", "Rh"], "cartesian_positions_angstrom": [[-5.549, 4.747, -15.966], [-0.276, 6.648, -15.93], [1.145, 2.901, -15.866], [-2.223, 3.845, -14.804], [-3.649, 7.624, -14.704], [2.981, 5.744, -14.64], [-4.318, 5.11, -13.643], [0.973, 7.248, -13.611], [-2.959, 10.076, -13.634], [-1.655, 6.225, -13.606], [-0.226, 2.462, -13.561], [-5.616, 9.037, -13.404], [-6.239, 6.659, -12.824], [-1.037, 8.541, -12.666], [0.414, 4.858, -12.664], [-1.81, 2.627, -11.757], [-2.73, 4.994, -11.731], [-4.038, 7.05, -11.619], [-4.093, 9.497, -11.558], [-1.787, 7.46, -10.42], [0.074, 5.644, -10.215], [-7.779, 5.591, -9.87], [2.152, 6.957, -9.783], [-5.326, 6.47, -9.694], [-4.162, 4.48, -8.165], [-1.959, 8.482, -8.077], [0.026, 4.245, -8.118], [-5.976, 8.385, -8.093], [-2.075, 2.951, -8.003], [-3.996, 9.827, -7.931], [-2.007, 7.095, -6.02], [-6.02, 7.095, -6.02], [2.007, 7.095, -6.02], [-4.013, 5.676, -6.02], [-8.027, 5.676, -6.02], [0.0, 5.676, -6.02], [-4.013, 4.257, -4.013], [-4.013, 9.932, -4.013], [0.0, 4.257, -4.013], [-2.007, 8.514, -4.013], [-6.02, 8.514, -4.013], [-2.007, 2.838, -4.013], [-2.007, 7.095, -2.007], [-6.02, 7.095, -2.007], [2.007, 7.095, -2.007], [-4.013, 5.676, -2.007], [-8.027, 5.676, -2.007], [0.0, 5.676, -2.007], [-4.013, 4.257, 0.0], [-4.013, 9.932, 0.0], [0.0, 4.257, 0.0], [-2.007, 8.514, 0.0], [-6.02, 8.514, 0.0], [-2.007, 2.838, 0.0], [-2.007, 7.095, 2.007], [-6.02, 7.095, 2.007], [2.007, 7.095, 2.007], [-4.013, 5.676, 2.007], [-8.027, 5.676, 2.007], [0.0, 5.676, 2.007], [-4.013, 4.257, 4.013], [-4.013, 9.932, 4.013], [0.0, 4.257, 4.013], [-2.007, 8.514, 4.013], [-6.02, 8.514, 4.013], [-2.007, 2.838, 4.013], [-2.007, 7.095, 6.02], [-6.02, 7.095, 6.02], [2.007, 7.095, 6.02], [-4.013, 5.676, 6.02], [-8.027, 5.676, 6.02], [0.0, 5.676, 6.02], [-1.975, 2.896, 7.972], [-2.02, 8.53, 7.975], [-4.048, 9.885, 7.975], [-4.029, 4.243, 8.017], [-6.041, 8.446, 8.132], [0.041, 4.313, 8.152], [-1.954, 1.404, 9.878], [-2.045, 6.994, 9.858], [-3.993, 11.321, 9.923], [-4.034, 5.517, 10.115], [0.033, 5.746, 10.27], [-6.025, 7.063, 10.252], [-1.862, 2.942, 11.745], [-4.166, 9.939, 11.931], [-3.06, 7.681, 11.98], [-3.073, 4.912, 12.245], [-6.503, 7.701, 12.782], [0.341, 5.752, 12.89], [-5.065, 3.937, 13.118], [-0.41, 3.45, 13.624], [2.268, 4.276, 13.754], [-3.072, 2.406, 13.817], [-4.532, 6.631, 13.839], [-7.006, 5.34, 13.824], [-1.67, 7.166, 13.893], [-1.051, 1.044, 14.88], [-2.381, 4.844, 14.954], [-3.661, 8.738, 15.063], [0.909, 3.928, 16.078], [-5.704, 5.889, 16.15], [-0.375, 7.729, 16.179], [0.277, 1.585, 17.222], [-1.048, 5.366, 17.248], [-2.377, 9.17, 17.324], [1.632, 6.293, 17.223], [-3.722, 4.431, 17.223], [-5.08, 8.251, 17.283], [-1.721, 2.992, 18.37], [-3.068, 6.79, 18.387], [-4.394, 10.598, 18.388], [1.609, 2.064, 19.541], [0.296, 5.845, 19.528], [-5.013, 3.972, 19.562], [2.296, 4.43, 20.667], [-3.047, 2.524, 20.678], [-4.395, 6.339, 20.682], [-0.383, 3.49, 20.66], [-1.711, 7.267, 20.661], [-7.061, 5.372, 20.667], [-1.025, 1.121, 21.789], [-2.385, 4.907, 21.79], [-3.706, 8.694, 21.793], [0.95, 3.95, 22.952], [-0.381, 7.738, 22.96], [-5.74, 5.845, 22.963], [0.29, 1.594, 24.095], [-1.053, 5.375, 24.087], [-2.384, 9.153, 24.096], [1.628, 6.311, 24.059], [-3.732, 4.44, 24.081], [-5.058, 8.209, 24.07], [-1.744, 3.0, 25.186], [-3.078, 6.788, 25.231], [-4.379, 10.579, 25.195], [1.679, 2.051, 26.367], [0.306, 5.852, 26.355], [-5.058, 3.981, 26.381], [2.313, 4.424, 27.463], [-3.062, 2.544, 27.492], [-4.391, 6.316, 27.583], [-0.359, 3.454, 27.425], [-1.712, 7.276, 27.486], [-7.064, 5.396, 27.512]]}, "structure_relaxed_in_r2scan": {"lattice_angstrom": [[4.013, 5.676, 0.0], [-8.027, 5.676, 0.0], [3.213, 0.141, 44.485]], "species": ["Sb", "Sb", "Sb", "Sb", "Sb", "Sb", "Rh", "Rh", "Rh", "Rh", "Rh", "Rh", "Ge", "Ge", "Ge", "Ge", "Ge", "Rh", "Ge", "Ge", "Ge", "Ge", "Ge", "Ge", "Ge", "Ge", "Ge", "Ge", "Ge", "Ge", "Ge", "Ge", "Ge", "Ge", "Ge", "Ge", "Ge", "Ge", "Ge", "Ge", "Ge", "Ge", "Ge", "Ge", "Ge", "Ge", "Ge", "Ge", "Ge", "Ge", "Ge", "Ge", "Ge", "Ge", "Ge", "Ge", "Ge", "Ge", "Ge", "Ge", "Ge", "Ge", "Ge", "Ge", "Ge", "Ge", "Ge", "Ge", "Ge", "Ge", "Ge", "Ge", "Ge", "Ge", "Ge", "Ge", "Ge", "Ge", "Ge", "Ge", "Ge", "Ge", "Ge", "Ge", "Ge", "Ge", "Ge", "Rh", "Ge", "Ge", "Ge", "Rh", "Rh", "Rh", "Rh", "Rh", "Rh", "Sb", "Sb", "Sb", "Sb", "Sb", "Sb", "Rh", "Rh", "Rh", "Rh", "Rh", "Rh", "Sb", "Sb", "Sb", "Sb", "Sb", "Sb", "Rh", "Rh", "Rh", "Rh", "Rh", "Rh", "Sb", "Sb", "Sb", "Sb", "Sb", "Sb", "Rh", "Rh", "Rh", "Rh", "Rh", "Rh", "Sb", "Sb", "Sb", "Sb", "Sb", "Sb", "Rh", "Rh", "Rh", "Rh", "Rh", "Rh"], "cartesian_positions_angstrom": [[-5.51, 4.774, -15.919], [-0.259, 6.669, -15.936], [1.162, 2.896, -15.858], [-2.214, 3.864, -14.795], [-3.658, 7.642, -14.668], [2.87, 5.757, -14.611], [-4.326, 4.96, -13.53], [0.945, 7.353, -13.625], [-3.04, 10.178, -13.703], [-1.67, 6.235, -13.642], [-0.23, 2.42, -13.59], [-5.632, 9.0, -13.392], [-6.2, 6.641, -12.843], [-1.132, 8.492, -12.592], [0.4, 4.856, -12.632], [-1.791, 2.638, -11.758], [-2.642, 5.044, -11.706], [-4.021, 7.067, -11.666], [-4.076, 9.521, -11.594], [-1.775, 7.429, -10.343], [0.094, 5.62, -10.205], [-7.758, 5.576, -9.874], [2.177, 6.954, -9.788], [-5.327, 6.493, -9.704], [-4.169, 4.491, -8.17], [-1.964, 8.493, -8.052], [0.031, 4.236, -8.113], [-5.972, 8.379, -8.092], [-2.07, 2.949, -8.012], [-4.002, 9.823, -7.92], [-2.007, 7.095, -6.02], [-6.02, 7.095, -6.02], [2.007, 7.095, -6.02], [-4.013, 5.676, -6.02], [-8.027, 5.676, -6.02], [0.0, 5.676, -6.02], [-4.013, 4.257, -4.013], [-4.013, 9.932, -4.013], [0.0, 4.257, -4.013], [-2.007, 8.514, -4.013], [-6.02, 8.514, -4.013], [-2.007, 2.838, -4.013], [-2.007, 7.095, -2.007], [-6.02, 7.095, -2.007], [2.007, 7.095, -2.007], [-4.013, 5.676, -2.007], [-8.027, 5.676, -2.007], [0.0, 5.676, -2.007], [-4.013, 4.257, 0.0], [-4.013, 9.932, 0.0], [0.0, 4.257, 0.0], [-2.007, 8.514, 0.0], [-6.02, 8.514, 0.0], [-2.007, 2.838, 0.0], [-2.007, 7.095, 2.007], [-6.02, 7.095, 2.007], [2.007, 7.095, 2.007], [-4.013, 5.676, 2.007], [-8.027, 5.676, 2.007], [0.0, 5.676, 2.007], [-4.013, 4.257, 4.013], [-4.013, 9.932, 4.013], [0.0, 4.257, 4.013], [-2.007, 8.514, 4.013], [-6.02, 8.514, 4.013], [-2.007, 2.838, 4.013], [-2.007, 7.095, 6.02], [-6.02, 7.095, 6.02], [2.007, 7.095, 6.02], [-4.013, 5.676, 6.02], [-8.027, 5.676, 6.02], [0.0, 5.676, 6.02], [-1.967, 2.901, 7.965], [-2.017, 8.551, 7.952], [-4.052, 9.884, 7.968], [-4.018, 4.24, 8.001], [-6.049, 8.45, 8.116], [0.042, 4.316, 8.134], [-1.939, 1.429, 9.89], [-2.02, 7.008, 9.809], [-3.994, 11.313, 9.927], [-3.995, 5.53, 10.07], [0.044, 5.76, 10.254], [-6.01, 7.06, 10.224], [-1.868, 2.988, 11.755], [-4.177, 9.904, 11.931], [-3.037, 7.617, 11.95], [-3.144, 4.936, 12.281], [-6.503, 7.699, 12.714], [0.336, 5.743, 12.846], [-5.112, 3.936, 13.104], [-0.387, 3.431, 13.647], [2.26, 4.281, 13.765], [-3.059, 2.425, 13.827], [-4.563, 6.624, 13.87], [-7.035, 5.342, 13.821], [-1.67, 7.198, 13.913], [-1.075, 1.031, 14.875], [-2.377, 4.848, 14.946], [-3.662, 8.73, 15.061], [0.902, 3.928, 16.086], [-5.717, 5.874, 16.155], [-0.362, 7.721, 16.183], [0.28, 1.574, 17.224], [-1.055, 5.364, 17.267], [-2.374, 9.159, 17.326], [1.635, 6.29, 17.246], [-3.721, 4.42, 17.23], [-5.072, 8.245, 17.296], [-1.723, 2.988, 18.372], [-3.069, 6.788, 18.392], [-4.387, 10.586, 18.391], [1.602, 2.054, 19.54], [0.286, 5.843, 19.532], [-5.01, 3.97, 19.562], [2.29, 4.421, 20.664], [-3.046, 2.515, 20.674], [-4.393, 6.325, 20.684], [-0.384, 3.49, 20.656], [-1.717, 7.276, 20.665], [-7.059, 5.364, 20.665], [-1.021, 1.115, 21.78], [-2.377, 4.908, 21.784], [-3.718, 8.691, 21.796], [0.948, 3.946, 22.954], [-0.39, 7.731, 22.967], [-5.757, 5.835, 22.964], [0.286, 1.593, 24.089], [-1.051, 5.364, 24.101], [-2.383, 9.144, 24.113], [1.626, 6.31, 24.044], [-3.731, 4.455, 24.074], [-5.054, 8.197, 24.076], [-1.76, 2.989, 25.183], [-3.095, 6.776, 25.246], [-4.383, 10.577, 25.187], [1.677, 2.05, 26.367], [0.322, 5.865, 26.338], [-5.042, 3.998, 26.372], [2.312, 4.438, 27.46], [-3.054, 2.548, 27.496], [-4.384, 6.311, 27.615], [-0.361, 3.476, 27.4], [-1.695, 7.273, 27.44], [-7.063, 5.388, 27.49]]}}], "notes_on_the_results": {"notes": ["at hole barriers under 0.02 eV the Fermi level is inside r²SCAN's own valence band, whose holes may hold the barrier up", "the search could add or remove atoms at the chemical potentials given, as if from a reservoir, and the interface energy includes what that gained; had the two crystals been their only source, with pure elements left over, the same cells would give 0.90 J/m², or less if those elements reacted in turn"]}, "run_times": ["structure search with the learned potential PET-MAD, 3 runs (94 to 146 atoms): 554 to 1,005 s each on 16 vCPUs (AMD EPYC).", "r²SCAN relaxation in our DFT code, 2 runs (94 to 145 atoms): 149 to 151 s each on 16 vCPUs (AMD EPYC).", "r²SCAN single point in our DFT code (94 atoms): 222 s on 16 vCPUs (AMD EPYC).", "r²SCAN single point in our DFT code (145 atoms): 131 s on 60 vCPUs (AMD EPYC)."]}